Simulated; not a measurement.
{"formula": "HgCdTeSe", "space_group": "R3m", "property": "point defect", "of": {"defect": "La on Hg's site"}, "method": {"name": "HSE06 supercell at one k-point, with the atoms held where r²SCAN+rVV10 left them after a search in PBEsol, and corrected for its size", "program": "VASP 6.6.1, with our DFT code for the band gap and the permittivities, and pydefect 0.10.1 for the correction", "known_error": "Twenty donors' levels were 0.13 eV from measured ones on average, but the eight deeper than 0.1 eV were 0.3 off and the worst 1.2; those tests had no host whose gap r²SCAN closes."}, "notes": ["VASP then ran HSE06 on two of the defect's structures and on the perfect cell, with the atoms held. Those are the states that were stable in r²SCAN or might become so, with any other spin that lay lowest in PBEsol but that neither of the two could hold, and the hybrid hasn't tested any other charge. The valence-band top is the perfect cell's highest level, moved by r²SCAN's step from its k-point to the true top, and the gap of 0.4 eV is HSE06's by our DFT code. Spin–orbit coupling is left out, and may narrow that gap by up to a few tenths of an eV.", "A shallow level's depth isn't the hybrid's own, since the model takes its mass and permittivity from the study in r²SCAN."], "caution": "Some of these results are doubtful; see the notes after them.", "structure": {"cell": {"a": 4.474, "c": 21.856}, "sites": [["Hg", "3a", 0, 0, 0], ["Cd", "3a", 0, 0, 0.4892], ["Te", "3a", 0, 0, 0.6189], ["Se", "3a", 0, 0, 0.122]], "relaxed_in": "r²SCAN+rVV10", "starting_structure": "a calculated one from the Alexandria database"}, "values": {"host_band_gap_eV": 0.4, "stable_charges": [1, 0], "transition_levels": [{"charges": "+1/0", "above_valence_band_eV": 0.4, "below_conduction_band_eV": 0.0, "kind": "shallow donor"}]}, "ground_state": {"method": "r²SCAN+rVV10", "program": "our DFT code", "energy_above_hull_meV_per_atom": 41, "magnetic_order": "none"}, "notes_on_the_results": {"notes": ["Charges from +1 to −1 were calculated, in a supercell of 48 atoms whose images lie 11.8 Å apart. There, at one mean-value k-point, away from Γ, VASP relaxed 13 defect structures with PBEsol, and then, with r²SCAN+rVV10, the best at each charge that the defect held. A relaxation stops, often at its first step in the second functional, once it is predicted to gain under 4 meV more in the first or 8 meV in the second, and that gain is counted. One that runs out of steps may have up to 50 meV left. The size correction (after Kumagai and Oba) uses a static permittivity of 13.4 to 15.1 by axis, from our DFT code's perturbation theory with r²SCAN. That functional gives this crystal next to no gap, so the permittivity is a rough one, from a coarse k-mesh that avoids the points of high symmetry.", "As the Fermi level rises through the gap, the defect's charge goes from +1 to 0. (+1/0) is shallow: no deeper state of its electron was found, and a hydrogen-like model with a calculated band mass of 0.064 free-electron masses binds it by under 0.01 eV. No negative state was found to be stable in the gap.", "Counting from the valence-band top, the study from r²SCAN+rVV10's energies, in the same gap, has (+1/0) shallow, under 0.01 eV from the conduction-band bottom by a hydrogen-like model.", "At a charge of +1, it has 3 Se at 2.93 to 3.04 Å, 3 Te at 3.16 to 3.28 Å, 1 Cd at 3.26 Å and 2 Hg at 3.38 Å, where Hg had 1 Se at 2.67 Å and 3 Te at 2.79 Å (of which 1 Te is now 4.84 Å away), and lies 2.6 Å off the site, and 2 Hg atoms have moved 0.9 Å off their sites.", "In HSE06 some of the charge is in a band at a charge of 0, so that state is left out.", "Where La has a partly filled d or f shell, its levels are less sure, since its structures and spins come from semilocal functionals, and a hybrid too can misplace such a shell. At a charge of −1 the extra electrons spread widely from each of the search's usual starting structures that settled in PBEsol, whose conduction band lies too low. So four distorted starting structures were relaxed again at a k-point where that band lies 0.53 eV higher. The lowest structure that kept those electrons localised was relaxed in r²SCAN+rVV10 at the usual k-point, and kept them there too.", "These further numbers aren't settled. A state at a charge of 0 isn't counted, since some of the charge is in a band. If it is counted, then by HSE06's own states, at +1 and 0, (+1/0) lies 0.97 eV inside the conduction band. The energy of so spread an electron depends on the cell. At its one k-point, the perfect crystal's lowest empty level lies 1.11 eV above the conduction-band bottom, and the electron gains up to 0.09 eV by exchange with itself.", "At a charge of +1 it has moved so far that it is really an interstitial beside a vacancy. With so narrow a gap in r²SCAN the bands are far from parabolic, so the band mass is rough, and so is a shallow level's depth. Only the nearest neighbours are listed, so longer bonds may be left out.", "In r²SCAN+rVV10 the crystal's bands meet or nearly do, so its step to the valence-band top is rough.", "The remaining notes are on the crystal's structure and ground state.", "The ground state's bands, in r²SCAN+rVV10, touch or overlap only slightly, and that functional can close a real gap."]}, "run_times": {"this_property": ["Our DFT code, r²SCAN single point, 2 runs (4 atoms): 7 s (108 k-points) and 29 s (1,728 k-points) on 4 vCPUs (AMD EPYC).", "Our DFT code, r²SCAN single point with band energies, 2 runs (4 atoms, 392 k-points): 11 s (bands at 3 k-points) and 26 s (bands at 180 k-points) on 4 vCPUs (AMD EPYC).", "Our DFT code, r²SCAN single point with band energies (4 atoms, 392 k-points, bands at 663 k-points): 16 s on 16 vCPUs (AMD EPYC).", "Our DFT code, HSE06 single point (4 atoms, 108 k-points): 21 s on 16 vCPUs (AMD EPYC).", "Our DFT code, HSE06 single point with band energies (4 atoms, 108 k-points, bands at 3 k-points): 17 s on 16 vCPUs (Intel Xeon 6975P-C).", "Our DFT code, r²SCAN single point with band energies (4 atoms, 196 k-points, bands at 4 k-points): 5 s on 4 vCPUs (Intel Xeon 6975P-C).", "Our DFT code, r²SCAN DFPT permittivity and Born charges with their ground state (4 atoms, 64 k-points): 6.3 min on 4 vCPUs (Intel Xeon Platinum 8124M).", "Our DFT code, r²SCAN DFPT Γ-point phonons with their ground state (4 atoms, 64 k-points): 31 s on one H100 GPU.", "pydefect, finite-size charge corrections, 14 runs: 1 to 4 s each on 4 vCPUs (AMD EPYC), summing to 38 s.", "Its runs, timed or not, include those on the perfect crystal, and the semilocal search for the defect's structures."]}}